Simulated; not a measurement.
{"formula": "Ba5Pu2O12", "space_group": "P-1", "property": "electric field gradients and quadrupole couplings", "method": {"name": "r²SCAN+U (U = 1 eV on Pu)", "program": "dft", "known_error": "In our tests on 74 crystals, none a known magnet or with a U, 83 quadrupole couplings lay typically 10% from the measured ones, but small ones can be far off, and in four salts with nearly degenerate d orbitals Fe's Mössbauer splittings were mostly 1.6 to 3 times too large."}, "notes": ["The gradients are for atoms at rest. Vzz is the tensor's principal value of largest size. A coupling is the size of eQVzz/h, for the isotope's tabulated quadrupole moment Q (Stone, IAEA, INDC(NDS)-0833, 2021). A site's number counts its element's sites in the structure's order.", "Spin–orbit coupling is left out, which can move the gradients at and beside Pu. In our tests it moved some heavy elements' by next to nothing, and Bi's in Bi₂Se₃ by over half.", "The gradients are those of the magnetic state, whose order, uneven filling of the orbitals or slight distortion can give a site a gradient or an asymmetry that the structure's symmetry forbids. Where it makes a site's atoms differ, the largest is given. An NQR line leaves out the hyperfine field of that order, which would split it.", "The remaining notes are on the crystal's structure and ground state.", "With spin–orbit coupling a gap in r²SCAN+U is usually too narrow, so it needn't be nearer the real one than the gap without.", "r²SCAN+U can choose the wrong magnetic order, or give one to a crystal that really has none."], "caution": "Some of these results are doubtful; see the notes after them.", "values": {"sites": {"Ba1": {"Vzz_1e21_V_per_m2": -27.4, "asymmetry": 0.78, "isotope": "137Ba", "quadrupole_coupling_size_MHz": 157, "highest_NQR_line_MHz": 85.9}, "Ba2": {"Vzz_1e21_V_per_m2": -12.8, "asymmetry": 0.97, "isotope": "137Ba", "quadrupole_coupling_size_MHz": 73.1, "highest_NQR_line_MHz": 41.9}, "Ba3": {"Vzz_1e21_V_per_m2": -19.8, "asymmetry": 0.31, "isotope": "137Ba", "quadrupole_coupling_size_MHz": 113, "highest_NQR_line_MHz": 57.5}, "Pu": {"Vzz_1e21_V_per_m2": null}, "O1": {"Vzz_1e21_V_per_m2": 4.82, "asymmetry": 0.51, "Vzz_axis": "towards a neighbouring Pu", "isotope": "17O", "quadrupole_coupling_size_MHz": 2.99, "highest_NQR_line_MHz": 0.856}, "O2": {"Vzz_1e21_V_per_m2": 4.63, "asymmetry": 0.43, "Vzz_axis": "towards a neighbouring Pu", "isotope": "17O", "quadrupole_coupling_size_MHz": 2.87, "highest_NQR_line_MHz": 0.833}, "O3": {"Vzz_1e21_V_per_m2": 4.78, "asymmetry": 0.36, "Vzz_axis": "towards a neighbouring Pu", "isotope": "17O", "quadrupole_coupling_size_MHz": 2.96, "highest_NQR_line_MHz": 0.866}, "O4": {"Vzz_1e21_V_per_m2": 5.0, "asymmetry": 0.4, "Vzz_axis": "towards a neighbouring Pu", "isotope": "17O", "quadrupole_coupling_size_MHz": 3.1, "highest_NQR_line_MHz": 0.902}, "O5": {"Vzz_1e21_V_per_m2": 5.51, "asymmetry": 0.08, "Vzz_axis": "towards a neighbouring Pu", "isotope": "17O", "quadrupole_coupling_size_MHz": 3.41, "highest_NQR_line_MHz": 1.02}, "O6": {"Vzz_1e21_V_per_m2": 4.57, "asymmetry": 0.34, "Vzz_axis": "towards a neighbouring Pu", "isotope": "17O", "quadrupole_coupling_size_MHz": 2.83, "highest_NQR_line_MHz": 0.83}}}, "structure": {"cell": {"a": 6.018, "b": 6.839, "c": 9.144, "alpha": 95.5, "beta": 91.75, "gamma": 103.33}, "sites": [["Ba", "1a", 0, 0, 0], ["Ba", "2i", 0.2201, 0.2289, 0.4937], ["Ba", "2i", 0.3237, 0.6802, 0.2136], ["Pu", "2i", 0.3134, 0.7797, 0.7282], ["O", "2i", 0.0076, 0.3768, 0.295], ["O", "2i", 0.2216, 0.053, 0.7602], ["O", "2i", 0.2924, 0.7501, 0.9409], ["O", "2i", 0.2997, 0.8135, 0.5145], ["O", "2i", 0.3591, 0.0692, 0.2429], ["O", "2i", 0.4334, 0.5282, 0.6754]], "relaxed_in": "r²SCAN+U (U = 1 eV on Pu)", "starting_structure": "a calculated one from the Alexandria database"}, "ground_state": {"method": "r²SCAN+U", "program": "dft", "energy_above_hull_meV_per_atom": 87, "magnetic_order": "antiferromagnetic", "kind_of_order_is_decided_in_this_method": false}, "notes_on_the_results": {"notes": ["In 10²¹ V/m², Vzz comes out as −18.7 (asymmetry 0.23) at Pu. That isn't given as a value, since the f shell may be partly filled, and this calculation can't be relied on for which of its orbitals are filled.", "By Löwdin's projections, O1's p orbital along the axis of Vzz holds 1.47 electrons, and the two across it 1.63 each on average; O4's p orbital along the axis of Vzz holds 1.47 electrons, and the two across it 1.62 each on average; O5's p orbital along the axis of Vzz holds 1.48 electrons, and the two across it 1.63 each on average. These counts move charge from anions to cations, so they compare only between sites with like neighbours, and to about 0.03 electron. In our tests an imbalance of under 0.2 electron followed the gradient poorly.", "Where the asymmetry is near 1, Vzz's sign and axis say little.", "The remaining notes are on the crystal's structure and ground state.", "The ground state's moments on plutonium are the spins alone, without the orbital moments that spin–orbit coupling brings. The real moments on plutonium, and their order, may be quite different, or they may vanish.", "The magnetic order is undecided, since the lowest states are too close to rank with confidence.", "The gap depends on the order: in r²SCAN+U and on the same k-points, another state, with a net moment of 2.0 μB per formula unit, has a gap that is 0.06 eV narrower.", "The electrons with a U may settle in several states, and this is the lowest that a search found in this cell.", "The ground state's band edges weren't searched for again with spin–orbit coupling, so its gap with that may be too wide."]}, "run_times": {"this_property": ["r²SCAN+U single point with electric field gradients (38 atoms, 60 k-points, spin-polarised): 2.9 min on 16 vCPUs (Intel Xeon).", "r²SCAN+U single point (38 atoms, 60 k-points, spin-polarised): 3.6 min on 16 vCPUs (Intel Xeon).", "Together these used 1.7 vCPU-hours."]}}